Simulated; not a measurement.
{"formula": "AgNiO(AsO4)", "space_group": "P-1", "property": "altermagnetism and spin splitting", "method": {"name": "r²SCAN+U (U = 2.4 eV on Ni)", "program": "dft", "known_error": "Its classing of a given order agreed with a second analysis for all 137 antiferromagnets in our tests, so it is as sure as the calculated order and structure."}, "notes": ["The remaining notes are on the crystal's structure and ground state.", "r²SCAN+U can choose the wrong magnetic order, or give one to a crystal that really has none."], "caution": "The crystal's structure or ground state is in some doubt; see the notes after the results.", "structure": {"cell": {"a": 5.02, "b": 6.524, "c": 6.723, "alpha": 109.74, "beta": 99.63, "gamma": 105.07}, "sites": [["Ag", "2i", 0.107, 0.0437, 0.2701], ["Ni", "2i", 0.3383, 0.7519, 0.8725], ["As", "2i", 0.3264, 0.6044, 0.3062], ["O", "2i", 0.0612, 0.3733, 0.3008], ["O", "2i", 0.186, 0.7241, 0.1451], ["O", "2i", 0.2901, 0.0449, 0.9511], ["O", "2i", 0.3946, 0.459, 0.7708], ["O", "2i", 0.4433, 0.7982, 0.5741]], "relaxed_in": "r²SCAN+U (U = 2.4 eV on Ni)", "starting_structure": "a calculated one from the Open Quantum Materials Database"}, "values": {"is_altermagnet": false, "largest_spin_moment_within_a_sphere_μB": 1.31}, "ground_state": {"method": "r²SCAN+U", "program": "dft", "energy_above_hull_meV_per_atom": 120, "magnetic_order": "antiferromagnetic"}, "notes_on_the_results": {"notes": ["In the calculated order, spins are parallel out to 4.98 Å, and opposed in all of the Ni–Ni pairs at 5.02 Å and in all at 5.37 Å. The real crystal's pattern can be another.", "It isn't an altermagnet, since a translation takes one spin's atoms to the other's, which makes the two spins' bands the same at every k-point. None of the orders that were searched is one.", "The remaining notes are on the crystal's structure and ground state.", "The crystal has moments on Ag, which has no U, and in our tests on such compounds the gap in r²SCAN+U was typically a third of HSE06's."]}}